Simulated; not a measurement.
{"formula": "YBr3", "space_group": "R-3", "property": "spin–orbit splittings at the band edges", "method": {"name": "r²SCAN with spin–orbit coupling", "program": "dft", "known_error": "In our tests on 11 semiconductors with no atom heavier than tellurium, r²SCAN's split-off energies were typically 5% under the measured ones (in Carrier and Wei, arXiv:cond-mat/0403409), while its gaps are usually too narrow, and its spin splittings have had only one test against measurement (Sakano et al., arXiv:1205.3005)."}, "notes": ["The bands, and so the gap, were made self-consistent with spin–orbit coupling, with no atom moved.", "The crystal has an inversion, which with time reversal keeps every level twofold, so no band's spins are split.", "Coordinates of k are in the reciprocal axes of the conventional cell.", "The remaining notes are on the crystal's structure and ground state.", "The gap of a halide in r²SCAN+rVV10 is typically 25 to 35% too narrow, by our tests."], "caution": "Some of these results are doubtful; see the notes after them.", "values": {"r²SCAN_gap_without_the_coupling_eV": 4.26, "r²SCAN_gap_with_the_coupling_eV": 4.14, "valence_top_at": "Γ", "conduction_bottom_at": "near k = (0.03, 0.47, 0.6)", "valence_spin_splitting_meV": 0, "valence_spin_splitting_coefficient_α_eV_Å": 0, "conduction_spin_splitting_meV": 0, "conduction_spin_splitting_coefficient_α_eV_Å": 0}, "structure": {"cell": {"a": 7.064, "c": 18.998}, "sites": [["Y", "6c", 0, 0, 0.1663], ["Br", "18f", 0.0009, 0.3501, 0.4163]], "relaxed_in": "r²SCAN+rVV10", "starting_structure": "a calculated one from the Materials Cloud three-dimensional crystals database, as copied in the data set Massive Atomic Diversity"}, "ground_state": {"method": "r²SCAN+rVV10", "program": "dft", "energy_above_hull_meV_per_atom": 0, "magnetic_order": "none"}, "notes_on_the_results": {"notes": ["Without the coupling, the valence edge at Γ has three levels within 217 meV. With it, the second pair of levels there lies 163 meV lower than the first, and the third 351 meV lower. The closest fit to one threefold level has a split-off energy of 222 meV. That doesn't count as a value, since without the coupling another level lies only 57 meV beyond them, and may be among those pairs.", "Without the coupling, the conduction edge isn't a threefold level that lies clear of the other bands, so it gets no split-off energy."]}, "run_times": {"this_property": ["r²SCAN single point, 2 runs (8 atoms): 6 s (50 k-points) and 7 s (162 k-points) on 4 vCPUs (AMD EPYC).", "r²SCAN single point with band energies, 2 runs (8 atoms, 50 k-points): 6 s (bands at 41 k-points) and 8 s (bands at 34 k-points) on 4 vCPUs (AMD EPYC).", "r²SCAN+SOC single point with band energies (8 atoms, 50 k-points, with a search for the band edges over many further k-points): 9 s on 16 vCPUs (AMD EPYC).", "Together these used 4.2 vCPU-minutes."]}}